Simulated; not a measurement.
{"material": "amorphous SiO₂/largely crystalline HfO₂ with an oxide layer of 75% Li and 25% Ga", "family": "dipole layers between amorphous silica and largely crystalline hafnia", "design": {"dopant": "Li", "codopant": "Ga", "share": 25}, "added_cations_1e14_per_cm2": {"Ga": 1.81, "Li": 5.44}, "method": "Learned potentials made this structure. NEP89 quenched the two films, and PET-MAD relaxed them, and then, with every mass set to 25 u, melted the middle of the stack at 5000 K, held it at 3200 K for 4.5 ps, cooled it to 1400 K in 9 ps and then to 100 K, and relaxed it. r²SCAN at 500 eV (PAW, Γ point, dipole correction) then relaxed it for up to 12 steps, towards 0.12 eV/Å. Atoms tagged 0 stayed where the potentials put them, and those tagged 2 moved as one body. The undoped stacks' and crystalline oxides' values were calculated beforehand in the DFT code, with the same PAW files. A threshold shift is the vacuum step of a blank, which is the same stack with a layer of HfO₂, less this stack's.", "check_against_measurements": "This method missed its check: for six elements, differences between mean shifts were 0.32 V off, where 0.25 was allowed and predicting no change gives 0.44. That supports a large change's direction, and not its size. The other quantities are unchecked. No measured shift was compared for Ga. No measured shift was compared for Li.", "limits": "There is no silicon channel, gate metal or fixed charge, and the layer was put at the interface by hand. The potentials have no explicit long-range electrostatics. PET-MAD's energies favour large dipoles more than r²SCAN's do, so it probably exaggerates differences between layers. The slab's free faces can set its gap. The melt's height is fixed by an assumed volume for each oxide, which the added thickness mostly repeats.", "note": "This is one small glass. Its step scatters from glass to glass by 0.6 to 1.2 V, depending on the layer, so only the mean of many is a prediction. A state's shares are as the DFT code divides it among the atoms, and another division would give other shares.", "zero_of_the_shifts": "The blank only adds HfO₂ to HfO₂, which should shift nothing, yet its vacuum step lies 0.26 ± 0.05 V from that of the stack with no layer, for an unknown cause. So the zero of these shifts is unsure by about that much, and those from the blank were mostly more negative than the measured ones.", "threshold_shift_of_all_cells_V": {"mean": -0.715, "standard_error": 0.075, "cells": 126, "mean_from_the_stack_with_no_layer": -0.449}, "r2SCAN": {"vacuum_step_hafnia_less_silica_eV": -1.432, "slab_gap_eV": 3.136, "highest_filled_state_shares": {"O": 0.94, "Si": 0.04, "Hf": 0.0, "Li": 0.02, "Ga": 0.0}, "lowest_empty_state_shares": {"O": 0.42, "Si": 0.0, "Hf": 0.55, "Li": 0.01, "Ga": 0.02}, "threshold_shift_V": 0.978, "largest_force_left_eV_per_angstrom": 0.115, "dopants": {"Ga": {"effective_coordination_number": 3.84, "oxygen_bond_angstrom": 1.847, "share_of_its_oxygens_on_Si": 0.57, "share_of_its_oxygens_on_Hf": 0.43}, "Li": {"effective_coordination_number": 2.85, "oxygen_bond_angstrom": 1.963, "share_of_its_oxygens_on_Si": 0.69, "share_of_its_oxygens_on_Hf": 0.38}}, "Si_O_Si_bridges": 42, "oxygens_on_one_Si": 13, "O_O_bonds": 0}, "structure_from_the_learned_potentials": {"cell_angstrom": [10.5, 10.5, 28.0], "elements": "O O Si Si Si O O O Si O O Si O O Si O Si O Si Si O O O O O Si O Si O O O O Si O Si Si O O Si O O O O Si O O O O O O Si O O Si O O O O O O Si O Si O Si Si O O O Si Si O O O O O O O Hf O O Hf O Hf O Hf Hf O Hf O Hf Hf O O Hf O O O Hf O O O O O O Hf O O Hf O O Hf O O Hf O Hf O Hf O Hf Hf Hf O Hf O Hf O O O Hf O O O O O O O O O Hf O O Hf Li Li Li Ga O O O Li O O O Ga Li Li", "tags": "11100011100110011011101000011110000000100010011110101111001111101011100022111121112122111221121122212221122111211111211112212211121212112211111211111111111111", "positions_angstrom": [[5.513, 6.002, 10.366], [9.058, 10.416, 11.115], [0.664, 6.797, 10.906], [5.177, 0.056, 6.941], [10.236, 8.836, 7.326], [8.065, 0.122, 8.64], [2.897, 3.77, 12.351], [10.4, 1.304, 9.362], [2.539, 7.25, 13.135], [1.141, 4.42, 7.72], [4.697, 5.555, 5.76], [8.573, 4.931, 11.729], [4.113, 9.133, 15.37], [2.021, 5.082, 5.355], [1.091, 3.98, 6.154], [1.892, 7.962, 10.335], [1.966, 6.416, 15.916], [6.965, 6.523, 6.903], [9.425, 10.492, 9.578], [4.872, 4.754, 9.563], [0.875, 6.05, 9.448], [5.476, 10.496, 8.504], [7.995, 6.743, 9.288], [4.266, 1.364, 6.541], [8.49, 2.088, 6.911], [3.159, 6.142, 5.886], [2.283, 10.496, 5.57], [5.598, 9.818, 10.005], [1.8, 6.271, 12.073], [7.839, 3.933, 10.766], [7.637, 1.721, 12.888], [9.384, 10.019, 6.53], [2.674, 8.983, 6.084], [4.204, 9.258, 6.661], [2.622, 1.268, 6.554], [8.585, 3.684, 6.567], [8.774, 4.814, 7.747], [2.877, 6.382, 7.473], [1.501, 1.211, 9.569], [6.706, 0.15, 6.334], [2.934, 7.616, 5.202], [1.292, 8.655, 6.915], [1.773, 0.058, 10.679], [8.154, 0.487, 7.062], [1.854, 2.555, 5.975], [6.454, 8.458, 10.293], [3.261, 5.02, 9.554], [3.963, 6.53, 13.324], [4.825, 3.352, 10.425], [9.471, 7.399, 7.134], [3.43, 2.776, 11.219], [7.084, 4.106, 5.976], [7.643, 6.357, 11.821], [6.868, 0.317, 12.548], [4.112, 9.437, 10.494], [6.304, 7.088, 14.697], [10.009, 3.853, 5.721], [5.543, 4.683, 8.124], [2.635, 8.819, 12.649], [10.142, 7.853, 11.555], [6.909, 6.898, 10.474], [6.293, 0.445, 11.01], [2.597, 9.204, 10.994], [2.164, 1.002, 8.113], [8.417, 2.733, 13.947], [2.068, 5.464, 8.536], [5.613, 0.293, 13.649], [2.207, 2.539, 10.166], [3.923, 1.466, 12.006], [8.352, 6.4, 7.766], [6.032, 5.204, 6.65], [10.206, 9.215, 8.907], [9.417, 3.409, 21.154], [1.911, 10.269, 20.535], [2.276, 1.802, 18.99], [1.679, 7.152, 14.512], [5.756, 4.659, 16.443], [3.285, 5.398, 15.861], [3.353, 8.67, 20.983], [0.16, 8.622, 18.617], [7.329, 4.878, 18.915], [5.122, 5.495, 14.664], [9.995, 8.753, 22.798], [5.997, 3.819, 20.082], [1.941, 1.674, 22.46], [3.122, 1.633, 20.797], [6.102, 9.036, 14.879], [4.882, 5.631, 19.879], [4.009, 8.908, 17.381], [4.17, 3.451, 20.949], [8.728, 1.49, 20.949], [0.696, 0.034, 18.697], [7.867, 10.126, 15.39], [6.852, 4.825, 21.694], [5.99, 10.399, 19.851], [8.339, 7.551, 17.179], [9.808, 7.103, 20.912], [7.254, 7.816, 22.725], [5.979, 6.689, 21.773], [2.197, 10.303, 17.232], [9.922, 10.244, 20.658], [1.546, 3.625, 20.66], [2.022, 8.721, 22.613], [6.8, 2.035, 20.364], [0.63, 5.894, 16.664], [0.668, 6.996, 22.373], [1.765, 6.885, 20.675], [1.587, 2.946, 16.935], [6.951, 7.026, 18.403], [2.472, 5.087, 18.801], [1.934, 5.1, 22.683], [0.806, 3.488, 18.729], [4.937, 1.767, 16.019], [7.523, 9.04, 19.202], [8.097, 9.766, 17.356], [5.055, 6.997, 17.671], [8.761, 5.313, 20.914], [7.613, 2.828, 15.363], [6.428, 2.635, 16.898], [4.919, 3.25, 18.346], [1.128, 6.94, 18.654], [3.065, 5.246, 20.974], [0.553, 3.458, 22.354], [7.537, 9.388, 12.959], [8.424, 8.612, 21.32], [9.937, 1.492, 22.642], [3.109, 1.545, 17.031], [10.261, 5.206, 19.187], [5.22, 3.714, 13.843], [7.421, 10.406, 21.318], [4.267, 5.18, 17.807], [9.958, 5.283, 22.694], [9.93, 0.126, 16.952], [5.438, 8.461, 20.536], [7.49, 6.903, 20.372], [2.983, 8.254, 19.119], [3.983, 6.836, 22.035], [4.349, 0.093, 21.221], [2.413, 7.498, 17.017], [7.163, 1.003, 17.974], [4.322, 1.944, 13.902], [4.493, 0.168, 18.42], [6.134, 9.072, 16.944], [0.729, 10.342, 22.248], [1.133, 4.399, 12.043], [2.267, 9.843, 14.453], [6.763, 2.543, 10.721], [9.416, 9.204, 12.445], [10.438, 9.65, 13.911], [9.825, 2.001, 14.409], [2.664, 1.468, 14.939], [9.406, 6.458, 16.177], [10.103, 1.842, 19.19], [10.124, 5.356, 11.447], [8.65, 4.194, 13.283], [9.629, 0.254, 15.063], [1.059, 2.53, 15.116], [3.563, 5.432, 11.782]]}, "structure_after_r2SCAN": {"cell_angstrom": [10.5, 10.5, 28.0], "elements": "O O Si Si Si O O O Si O O Si O O Si O Si O Si Si O O O O O Si O Si O O O O Si O Si Si O O Si O O O O Si O O O O O O Si O O Si O O O O O O Si O Si O Si Si O O O Si Si O O O O O O O Hf O O Hf O Hf O Hf Hf O Hf O Hf Hf O O Hf O O O Hf O O O O O O Hf O O Hf O O Hf O O Hf O Hf O Hf O Hf Hf Hf O Hf O Hf O O O Hf O O O O O O O O O Hf O O Hf Li Li Li Ga O O O Li O O O Ga Li Li", "tags": "11100011100110011011101000011110000000100010011110101111001111101011100022111121112122111221121122212221122111211111211112212211121212112211111211111111111111", "positions_angstrom": [[5.509, 6.089, 10.336], [9.09, 10.524, 11.089], [0.69, 6.919, 10.87], [5.177, 0.056, 6.941], [10.236, 8.836, 7.326], [8.065, 0.122, 8.64], [2.904, 3.874, 12.32], [10.39, 1.35, 9.285], [2.542, 7.414, 13.081], [1.141, 4.42, 7.72], [4.697, 5.555, 5.76], [8.586, 5.11, 11.656], [4.269, 9.532, 15.332], [2.021, 5.082, 5.355], [1.091, 3.98, 6.154], [1.943, 8.063, 10.299], [2.087, 6.788, 15.921], [6.965, 6.523, 6.903], [9.442, 10.524, 9.544], [4.882, 4.817, 9.56], [0.911, 6.148, 9.417], [5.476, 10.496, 8.504], [7.983, 6.814, 9.267], [4.266, 1.364, 6.541], [8.49, 2.088, 6.911], [3.159, 6.142, 5.886], [2.283, 10.496, 5.57], [5.614, 9.918, 10.026], [1.815, 6.389, 12.054], [7.833, 4.133, 10.687], [7.771, 1.923, 12.79], [9.384, 10.019, 6.53], [2.674, 8.983, 6.084], [4.204, 9.258, 6.661], [2.622, 1.268, 6.554], [8.585, 3.684, 6.567], [8.774, 4.814, 7.747], [2.877, 6.382, 7.473], [1.484, 1.287, 9.542], [6.706, 0.15, 6.334], [2.934, 7.616, 5.202], [1.292, 8.655, 6.915], [1.734, 0.155, 10.67], [8.154, 0.487, 7.062], [1.854, 2.555, 5.975], [6.44, 8.547, 10.308], [3.265, 5.062, 9.565], [3.992, 6.738, 13.25], [4.84, 3.414, 10.414], [9.471, 7.399, 7.134], [3.422, 2.864, 11.186], [7.084, 4.106, 5.976], [7.645, 6.512, 11.807], [6.967, 0.524, 12.505], [4.122, 9.598, 10.523], [6.383, 7.433, 14.641], [10.009, 3.853, 5.721], [5.543, 4.683, 8.124], [2.618, 8.98, 12.612], [10.21, 8.003, 11.563], [6.898, 6.994, 10.449], [6.34, 0.57, 10.985], [2.602, 9.329, 10.967], [2.164, 1.002, 8.113], [8.512, 2.959, 13.851], [2.068, 5.464, 8.536], [5.741, 0.604, 13.629], [2.199, 2.616, 10.132], [3.927, 1.58, 12.007], [8.352, 6.4, 7.766], [6.032, 5.204, 6.65], [10.206, 9.215, 8.907], [9.596, 3.939, 21.081], [2.09, 10.8, 20.462], [2.448, 2.333, 18.922], [1.71, 7.36, 14.468], [5.889, 5.022, 16.341], [3.44, 5.826, 15.854], [3.533, 9.2, 20.91], [0.301, 9.146, 18.571], [7.448, 5.421, 18.831], [5.232, 5.822, 14.569], [10.175, 9.283, 22.725], [6.187, 4.345, 20.025], [2.121, 2.205, 22.387], [3.302, 2.163, 20.724], [6.254, 9.375, 14.865], [5.055, 6.146, 19.822], [4.145, 9.341, 17.337], [4.35, 3.982, 20.876], [8.908, 2.02, 20.876], [0.858, 0.553, 18.64], [8.011, 10.497, 15.355], [7.032, 5.356, 21.621], [6.19, 10.947, 19.758], [8.521, 8.0, 17.158], [9.987, 7.633, 20.839], [7.434, 8.346, 22.652], [6.158, 7.22, 21.7], [2.347, 10.758, 17.225], [10.101, 10.774, 20.585], [1.726, 4.155, 20.587], [2.202, 9.251, 22.54], [6.986, 2.558, 20.276], [0.789, 6.25, 16.724], [0.847, 7.526, 22.3], [1.944, 7.415, 20.602], [1.743, 3.414, 16.847], [7.062, 7.608, 18.349], [2.656, 5.593, 18.738], [2.113, 5.63, 22.61], [0.994, 4.026, 18.637], [5.061, 2.164, 15.948], [7.713, 9.556, 19.159], [8.31, 10.211, 17.31], [5.153, 7.424, 17.594], [8.941, 5.843, 20.841], [7.731, 3.081, 15.273], [6.547, 3.029, 16.817], [5.108, 3.682, 18.312], [1.271, 7.461, 18.614], [3.244, 5.776, 20.901], [0.733, 3.988, 22.281], [7.606, 9.599, 12.981], [8.603, 9.143, 21.247], [10.117, 2.023, 22.568], [3.25, 1.99, 16.973], [10.418, 5.717, 19.171], [5.27, 4.026, 13.758], [7.6, 10.936, 21.244], [4.45, 5.596, 17.744], [10.137, 5.814, 22.622], [10.098, 0.613, 16.869], [5.618, 8.991, 20.463], [7.666, 7.435, 20.304], [3.132, 8.731, 19.056], [4.163, 7.366, 21.962], [4.529, 0.624, 21.148], [2.488, 7.99, 16.917], [7.315, 1.425, 17.933], [4.401, 2.242, 13.839], [4.657, 0.626, 18.344], [6.321, 9.431, 16.96], [0.909, 10.873, 22.174], [1.128, 4.527, 12.002], [2.407, 10.132, 14.343], [6.811, 2.698, 10.662], [9.499, 9.367, 12.442], [10.53, 9.899, 13.872], [9.96, 2.302, 14.287], [2.766, 1.829, 14.904], [9.551, 6.794, 16.242], [10.277, 2.376, 19.118], [10.135, 5.525, 11.376], [8.689, 4.416, 13.196], [9.777, 0.582, 14.977], [1.163, 2.891, 15.068], [3.561, 5.547, 11.769]]}, "run_times": ["melt and quench of 2 cells with the learned potential PET-MAD, 64 runs (158 atoms): 2,067 to 6,569 s each on 4 vCPUs (AMD EPYC, Intel Xeon).", "r²SCAN relaxation, 126 runs (158 atoms): 96 to 869 s each on 16 vCPUs (AMD EPYC, Intel Xeon).", "HSE06 single point, 4 runs (158 atoms): 362 to 880 s each on 16 vCPUs (AMD EPYC, Intel Xeon)."]}